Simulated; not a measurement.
{"formula": "Zn2Br3Cl", "space_group": "Pmm2", "property": "orbital make-up of the electronic states", "method": {"name": "r²SCAN+rVV10, with Löwdin's projections of the states", "program": "our DFT code", "known_error": "In our tests on 61 crystals, our DFT code and VASP agreed within 0.05 eV on a centre and 1 point on a share nine times in ten, but another choice of orbitals often changes a share by 10 to 60% of itself, and typically moves a centre by 0.1 eV, or by 0.3 for an early metal's d and 0.7 for a metal's p."}, "notes": ["Our DFT code projects the states on free atoms' orbitals, made orthogonal by Löwdin's method, and our own script averages over energy, so counts and shares are approximate.", "A shell's centre is the mean energy of the middle 80% of its filled states, over all its element's atoms, and its marks are the means around their 10% and 90% points. Its count includes its share of the bonds, so a formally empty shell has one too.", "In our tests against measurement (in arXiv:1505.05245 and arXiv:2007.11150), r²SCAN put the d states of Zn and Cd 1.6 to 3.2 eV too high.", "Energies are from the valence-band top, and states are counted down to −17 eV. A shell may have gaps between its marks, so its centre is a mean and needn't be a level. Weight in a distant band can pull a mark far out, and the centre too.", "The shares of the highest filled and the lowest empty state are means over any states that are degenerate with them. Those within 0.3 eV can differ, since a flatter band nearby can outweigh that state.", "These states are calculated without spin–orbit coupling, which would split Br 4p.", "The remaining notes are on the crystal's structure and ground state.", "The gap of a halide in r²SCAN+rVV10 is typically 25 to 35% too narrow, by our tests."], "caution": "Some of these results are doubtful; see the notes after them.", "structure": {"cell": {"a": 3.776, "b": 3.823, "c": 11.18}, "sites": [["Zn", "1a", 0, 0, 0], ["Zn", "1d", 0.5, 0.5, 0.4858], ["Br", "1b", 0, 0.5, 0.3521], ["Br", "1b", 0, 0.5, 0.8685], ["Br", "1c", 0.5, 0, 0.6181], ["Cl", "1c", 0.5, 0, 0.1164]], "relaxed_in": "r²SCAN+rVV10", "starting_structure": "a calculated one from the Open Quantum Materials Database"}, "values": {"filled_shells": {"Zn 3d": {"electrons_per_atom": 10.0, "centre_eV": -5.69, "lower_mark_eV": -6.0, "upper_mark_eV": -4.8}, "Br 4p": {"electrons_per_atom": 5.6, "centre_eV": -1.75, "lower_mark_eV": -4.3, "upper_mark_eV": -0.5}, "Cl 3p": {"electrons_per_atom": 5.6, "centre_eV": -2.4, "lower_mark_eV": -5.0, "upper_mark_eV": -1.0}}, "shares_within_0.3_eV_of_the_valence_band_top_percent": {"Br 4p": 95, "Zn 3d": 2, "Cl 3p": 2}, "shares_within_0.3_eV_of_the_conduction_band_bottom_percent": {"Br 4p": 15, "Cl 3p": 4, "the rest": 80}, "shares_of_the_highest_filled_state_percent": {"Br 4p": 93, "Zn 3d": 3, "Cl 3p": 3}, "shares_of_the_lowest_empty_state_percent": {"Br 4p": 14, "Cl 3p": 4, "the rest": 83}}, "ground_state": {"method": "r²SCAN+rVV10", "program": "our DFT code", "energy_above_hull_meV_per_atom": 3, "magnetic_order": "none"}, "notes_on_the_results": {"notes": ["The rest of the states lies in shells that aren't named, such as most elements' outer s, or in no orbital, as between the atoms. At the conduction-band bottom it is so large that the named shells are a poor description. Most metals' empty p shells aren't projected on, so their neighbours' counts and shares take in part of that weight."]}, "run_times": {"this_property": ["Our DFT code, r²SCAN+rVV10 single point with density of states (6 atoms, 147 k-points, 1,125-point k-mesh for the density of states): 13 s on 16 vCPUs (Intel Xeon)."]}}